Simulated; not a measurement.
{"formula": "Tl2WBr4Cl2", "space_group": "C2/m", "property": "a calculation that gave no result", "of": {"calculation": "magnetocrystalline anisotropy", "settings": {"functional": "r2SCAN", "self-consistent": false}}, "method": {"name": "magnetocrystalline anisotropy, for the crystal as relaxed in r²SCAN+U+rVV10 (U = 3 eV on W)", "program": "dft"}, "notes": ["The remaining notes are on the crystal's structure and ground state.", "The magnetic orders were compared without spin–orbit coupling, which is strong on W, and can change which is lowest.", "r²SCAN+U+rVV10 can choose the wrong magnetic order, or give one to a crystal that really has none.", "With a U, an order of the d orbitals can distort a crystal far more than it really does."], "caution": "The crystal's structure or ground state is in some doubt; see the notes after the results.", "structure": {"cell": {"a": 10.077, "b": 10.883, "c": 6.912, "beta": 136.54}, "sites": [["Tl", "4h", 0, 0.2631, 0.5], ["W", "2a", 0, 0, 0], ["Br", "4g", 0, 0.2382, 0], ["Br", "4i", 0.2021, 0, 0.9082], ["Cl", "4i", 0.2859, 0, 0.4904]], "relaxed_in": "r²SCAN+U+rVV10 (U = 3 eV on W)", "starting_structure": "a calculated one from the Alexandria database"}, "ground_state": {"method": "r²SCAN+U+rVV10", "program": "dft", "energy_above_hull_meV_per_atom": 0, "magnetic_order": "antiferromagnetic"}, "notes_on_the_results": {"notes": ["The anisotropy is not settled, since second variation couldn't be solved, and self-consistent runs alone aren't made for an order of so low a symmetry. The finest k-mesh has 32 points, with a smearing of 0.05 eV.", "The remaining notes are on the crystal's structure and ground state.", "The gap in r²SCAN+U+rVV10 may be too narrow, but a U on Mo or W can also open a gap in a crystal that is really a metal."]}, "run_times": {"this_calculation": ["r²SCAN single point with force-theorem magnetic anisotropy, stopped by an error (18 atoms, 24 k-points, spin-polarised): 68 s on 16 vCPUs (Intel Xeon).", "r²SCAN single point, 2 runs (18 atoms, spin-polarised): 28 s (32 k-points) and 32 s (24 k-points) on 16 vCPUs (Intel Xeon).", "pymatgen, Ewald sums of magnetic dipoles: 1 s on 4 vCPUs (AMD EPYC).", "Together these used 34 vCPU-minutes."]}}